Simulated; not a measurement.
{"formula": "Sc8PtZn2", "space_group": "C2/m", "property": "electric field gradients and quadrupole couplings", "method": {"name": "r²SCAN", "program": "dft", "known_error": "These runs use the DFT code's usual PAW data, as the ground state did."}, "notes": ["The gradients are for atoms at rest. Vzz is the tensor's principal value of largest size. A coupling is the size of eQVzz/h, for the isotope's tabulated quadrupole moment Q (Stone, IAEA, INDC(NDS)-0833, 2021). A site's number counts its element's sites in the structure's order.", "Spin–orbit coupling is left out, which can move the gradients at and beside Pt. In our tests it moved some heavy elements' by next to nothing, and Bi's in Bi₂Se₃ by over half.", "We haven't compared a gradient at Pt with measurement, so the known error doesn't cover it.", "The gradients are those of the magnetic state, whose order, uneven filling of the orbitals or slight distortion can give a site a gradient or an asymmetry that the structure's symmetry forbids. Where it makes a site's atoms differ, the largest is given. An NQR line leaves out the hyperfine field of that order, which would split it."], "caution": "Some of these results are doubtful; see the notes after them.", "structure": {"cell": {"a": 16.175, "b": 4.796, "c": 6.408, "beta": 110.46}, "sites": [["Sc", "4i", 0.0922, 0, 0.446], ["Sc", "4i", 0.1648, 0, 0.9681], ["Sc", "4i", 0.3028, 0, 0.6966], ["Sc", "4i", 0.4768, 0, 0.2197], ["Pt", "2a", 0, 0, 0], ["Zn", "4i", 0.3221, 0, 0.2991]], "relaxed_in": "r²SCAN", "starting_structure": "a calculated one from the Alexandria database"}, "values": {"sites": {"Sc1": {"Vzz_1e21_V_per_m2": -1.66, "asymmetry": 0.13, "isotope": "45Sc", "quadrupole_coupling_size_MHz": 8.85, "highest_NQR_line_MHz": 1.89}, "Sc2": {"Vzz_1e21_V_per_m2": -2.84, "asymmetry": 0.26, "isotope": "45Sc", "quadrupole_coupling_size_MHz": 15.1, "highest_NQR_line_MHz": 3.22}, "Sc3": {"Vzz_1e21_V_per_m2": -1.45, "asymmetry": 0.15, "isotope": "45Sc", "quadrupole_coupling_size_MHz": 7.72, "highest_NQR_line_MHz": 1.65}, "Sc4": {"Vzz_1e21_V_per_m2": 2.37, "asymmetry": 0.63, "isotope": "45Sc", "quadrupole_coupling_size_MHz": 12.6, "highest_NQR_line_MHz": 2.59}, "Pt": {"Vzz_1e21_V_per_m2": -14.6, "asymmetry": 0.16, "Vzz_axis": "along b"}, "Zn": {"Vzz_1e21_V_per_m2": -4.56, "asymmetry": 0.3, "isotope": "67Zn", "quadrupole_coupling_size_MHz": 13.5, "highest_NQR_line_MHz": 3.97}}}, "ground_state": {"method": "r²SCAN", "program": "dft", "energy_above_hull_meV_per_atom": 62, "magnetic_order": "ferromagnetic", "kind_of_order_is_decided_in_this_method": false}, "notes_on_the_results": {"notes": ["By Löwdin's projections in the DFT code, Pt's d orbitals hold 8.96 electrons, and dxy + dx²−y² − (dxz + dyz)/2 − dz² is −0.02, with z along the axis of Vzz. These counts move charge from anions to cations, so they compare only between sites with like neighbours, and to about 0.03 electron. A positive imbalance makes Vzz more positive, but uneven p orbitals, which aren't counted, often outweigh it.", "The gradient at Pt is what is left of large parts that cancel.", "At Sc1, Sc2, Sc3, Sc4 and Zn, a coarser mesh of k-points may change the gradient by up to a quarter, or by 0.04 × 10²¹ V/m² where it is small.", "The remaining notes are on the crystal's structure and ground state.", "The magnetic order is undecided, since the lowest states are too close to rank with confidence. DFT often gives a metal weak moments that the real one lacks, so this one's may not be real."]}, "run_times": {"this_property": ["r²SCAN single point with electric field gradients (11 atoms, 960 k-points, spin-polarised): 4.1 min on 16 vCPUs (Intel Xeon).", "r²SCAN single point with electric field gradients on a coarser k-mesh as a check (11 atoms, 384 k-points, spin-polarised): 74 s on 16 vCPUs (Intel Xeon).", "r²SCAN single point (11 atoms, 384 k-points, spin-polarised): 55 s on 16 vCPUs (AMD EPYC).", "Together these used 1.7 vCPU-hours."]}}